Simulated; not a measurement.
{"formula": "RuP4", "space_group": "P-1", "property": "each d shell's own U and V, and the gap and moments with them", "method": {"name": "linear response for U and V, starting from the crystal as relaxed in r²SCAN", "program": "dft", "settings": {"element": "Ru"}, "run_in": "PBEsol+U+V", "as_run": ["The DFT code calculated U and V by linear response in PBEsol, without spin and with no atom moved, and repeated that until they were self-consistent."], "by_quantity": ["band gap: PBEsol with its own U and V"], "in_general": "U, the repulsion within a d shell, and V, that with the ligands' p shells, come from their occupations' response to shifted levels, self-consistently in PBEsol, on the ground state's structure and magnetic order. A U belongs to its functional and orbitals, here the 2+ ions'. Gaps missed measured ones by 0.7 eV on average. A 3d oxide's valence top can be falsely O p, as in LiCoO₂. The DFT code calculates the states, their responses and each U and V. Our own scripts take means, gaps and orbitals' shares from its outputs, and the middle of any V that it gives only as a range.", "caveats": ["U and V are calculated, but the orbitals on which they act were chosen here partly for giving gaps nearer to some measured ones, perhaps including this crystal's."]}, "notes": ["The DFT code calculated U and V by linear response in PBEsol, without spin and with no atom moved, and repeated that until they were self-consistent."], "values": {"mean_U_by_linear_response_in_eV": 5.73, "mean_V_to_the_ligands_by_linear_response_in_eV": 0.53, "band_gap_by_PBEsol+U+V_in_eV": 1.36, "largest_moment_of_an_atom_by_PBEsol+U+V_in_μB": 0, "d_share_of_the_valence-band_top_by_PBEsol+U+V_in_%": 5}, "structure": {"cell": {"a": 4.732, "b": 7.17, "c": 7.548, "alpha": 111.1, "beta": 90.37, "gamma": 100.52}, "sites": [["Ru", "1a", 0, 0, 0], ["Ru", "2i", 0.0587, 0.6265, 0.3291], ["P", "2i", 0.1787, 0.1616, 0.7849], ["P", "2i", 0.2059, 0.7042, 0.8759], ["P", "2i", 0.273, 0.4272, 0.4508], ["P", "2i", 0.3409, 0.914, 0.5625], ["P", "2i", 0.3912, 0.1691, 0.2316], ["P", "2i", 0.4016, 0.6317, 0.0993]], "relaxed_in": "r²SCAN", "starting_structure": "a measured one from the Crystallography Open Database"}, "notes_on_the_results": {"notes": ["U: Ru1 5.75 and Ru2 5.72 eV. V: Ru–P 0.53 eV at 2.32 Å and 0.49 to 0.53 eV at 2.42 Å, with 0.50 to 0.58 eV at lengths between.", "Raising the d levels of one Ru atom drives electrons out of its shell at 0.459 per eV with the potential held, and at 0.134 once the other electrons have responded, on average over the Ru atoms. U is roughly the difference of those two rates' reciprocals.", "Occupations of the natural d orbitals, out of 1: Ru1, 7.20 electrons, 0.89 × 2, 0.85, 0.51, 0.47 of each spin; Ru2, 7.21 electrons, 0.88 × 2, 0.85, 0.51, 0.48 of each spin.", "Band gap: U and V give 1.36 eV, the same U alone gives 1.33 eV, and plain PBEsol gives 1.04 eV.", "Within 0.3 eV of the k-mesh's band edges, the valence band is 85% P p and 5% Ru d, and the conduction band 49% P p, 23% Ru d and 28% other orbitals. Here d is counted on the 2+ ions' orbitals, and the other orbitals are all the rest, such as s bands and the other cations' empty shells."]}, "run_times": {"this_calculation": ["PBEsol+U+V self-consistent Hubbard parameters by DFPT with ground states and bands (15 atoms, 8 k-points, 8-point q-mesh): 7.0 min on 16 vCPUs (Intel Xeon)."]}}